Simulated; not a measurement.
{"formula": "In3GaO6", "space_group": "Ia-3", "property": "point defect", "of": {"defect": "Si on Ga's site"}, "method": {"name": "HSE06 supercell at one k-point, with the atoms held where r²SCAN left them after a search in PBEsol, and corrected for its size", "program": "VASP 6.6.1, with our DFT code for the band gap and the permittivities, and pydefect 0.10.1 for the correction", "known_error": "Twenty donors' levels were 0.13 eV from measured ones on average, but the eight deeper than 0.1 eV were 0.3 off and the worst 1.2."}, "notes": ["Charges from +1 to −1 were calculated, in a supercell of 80 atoms whose images lie 9.9 Å apart. There, at one mean-value k-point, away from Γ, VASP relaxed seven defect structures with PBEsol, and then, with r²SCAN, the best at each charge that the defect held. A relaxation stops, often at its first step in the second functional, once it is predicted to gain under 4 meV more in the first or 8 meV in the second, and that gain is counted. One that runs out of steps may have up to 50 meV left. The size correction (after Kumagai and Oba) uses a static permittivity of 11.2.", "A DX centre isn't ruled out, since the search has missed that deep state of charge −1 in other such donors. Only the nearest neighbours are listed, so longer bonds may be left out.", "The remaining notes are on the crystal's structure and ground state.", "The gap of an oxide of Zn, Cd, In or tetravalent Sn in r²SCAN is often half the real one."], "caution": "Some of these results are doubtful; see the notes after them.", "values": {"host_band_gap_eV": 2.75, "stable_charges": [1, 0], "further_charges_may_be_stable": true, "transition_levels": [{"charges": "+1/0", "above_valence_band_eV": 2.72, "below_conduction_band_eV": 0.02, "kind": "shallow donor"}]}, "structure": {"cell": {"a": 9.935}, "sites": [["In", "24d", 0.2864, 0, 0.25], ["Ga", "8a", 0, 0, 0], ["O", "48e", 0.0868, 0.1331, 0.6291]], "relaxed_in": "r²SCAN", "starting_structure": "an ordered model of a disordered alloy, made by putting other elements into a structure from the Materials Project or the Crystallography Open Database and relaxing it with the learned potential PET-OMat"}, "ground_state": {"method": "r²SCAN", "program": "our DFT code", "energy_above_hull_meV_per_atom": 39, "magnetic_order": "none"}, "notes_on_the_results": {"notes": ["VASP then ran HSE06 on two of the defect's structures and on the perfect cell, with the atoms held. Those are the states that were stable in r²SCAN or might become so, and the hybrid hasn't tested any other charge. The valence-band top is the perfect cell's highest level, moved by r²SCAN's step from its k-point to the true top, and the gap of 2.7 eV is HSE06's by our DFT code.", "As the Fermi level rises through the gap, the defect's charge goes from +1 to 0. (+1/0) is shallow: no deeper state of its electron was found, and a hydrogen-like model with a calculated band mass of 0.22 free-electron masses binds it by roughly 0.023 eV. No negative state was found to be stable in the gap.", "Counting from the valence-band top, the study from r²SCAN's energies, in the same gap, has (+1/0) shallow, about 0.023 eV from the conduction-band bottom by a hydrogen-like model.", "At a charge of +1, it has 6 O at 1.85 Å, where Ga had 6 O at 2.03 Å.", "In HSE06 some of the charge is in a band at a charge of 0, so that state is left out.", "These further numbers aren't settled. A state at a charge of 0 isn't counted, since some of the charge is in a band. If it is counted, then by HSE06's own states, at +1 and 0, (+1/0) lies 0.56 eV inside the conduction band. The energy of so spread an electron depends on the cell. At its one k-point, the perfect crystal's lowest empty level lies 0.96 eV above the conduction-band bottom, and the electron gains up to 0.13 eV by exchange with itself.", "A shallow level's depth isn't the hybrid's own, since the model takes its mass and permittivity from the study in r²SCAN. HSE06 often makes so wide a gap too narrow, by a few tenths of an eV or, in the widest, by over 2 eV, so levels may lie further from one edge or both than is given, and one just inside the true gap may be missed.", "The remaining notes are on the crystal's structure and ground state.", "Another structure of this formula, one from Alexandria in space group R-3, lies 19 meV per atom below the crystal."]}, "run_times": {"this_property": ["Our DFT code, r²SCAN single point (40 atoms, 3×3×3 k-mesh): 15 s on 4 vCPUs (Intel Xeon Platinum 8259CL).", "Our DFT code, HSE06 single point with band energies (40 atoms, 3×3×3 k-mesh, bands at 2 k-points): 2.5 min on 16 vCPUs (AMD EPYC).", "Our DFT code, r²SCAN single point with band energies (40 atoms, 32 k-points, bands at 4 k-points): 28 s on 4 vCPUs (AMD EPYC).", "Our DFT code, r²SCAN DFPT Γ-point phonons, permittivity and Born charges with their ground state (40 atoms, 32 k-points, 32-point k-mesh for the density and further k-points of its own for the field's response): 2.5 min on 16 vCPUs (AMD EPYC).", "pydefect, finite-size charge corrections, 7 runs: 2 to 3 s each on 4 vCPUs (AMD EPYC), summing to 17 s.", "Its runs, timed or not, include those on the perfect crystal, and the semilocal search for the defect's structures."]}}